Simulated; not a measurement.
{"material": "β-Al₁.₅In₀.₂₅Ga₀.₂₅O₃/β-AlIn₀.₅Ga₀.₅O₃ on β-AlIn₀.₅Ga₀.₅O₃(010)", "family": "junctions of β-Ga₂O₃'s alloys", "design": {"substrate": "beta-AlIn0.5Ga0.5O3", "face": "010", "first": "beta-Al1.5In0.25Ga0.25O3", "second": "beta-AlIn0.5Ga0.5O3"}, "junction": "β-Al₁.₅In₀.₂₅Ga₀.₂₅O₃/β-AlIn₀.₅Ga₀.₅O₃ on β-AlIn₀.₅Ga₀.₅O₃(010)", "structure": "β-gallia", "substrate": "β-AlIn₀.₅Ga₀.₅O₃", "face": "(010)", "method": {"program": "dft", "version": "0.2.0 for most permittivities and relaxations of superlattices", "settings": "PAW at 520 eV. Each layer is relaxed in r²SCAN as a strained bulk crystal. Its band edges are those of a dielectric-dependent hybrid, which is PBE0 with its share of exact exchange set once to the inverse of the layer's electronic permittivity in r²SCAN. r²SCAN adds the shifts from a finer k-mesh and from spin–orbit coupling. The potentials at the atoms of an r²SCAN superlattice line up the two layers, whose middles are held while the interfaces relax, and the barriers are the mean of its two interfaces'."}, "check_against_measurements": {"summary": "The barrier for electrons was compared with 10 measured junctions of β-(Al,Ga)₂O₃ on β-Ga₂O₃ (Bhuiyan et al., 2020, 2021 and 2023; Wakabayashi et al., 2018), each a valence offset from photoemission plus measured gaps, with up to 52% Al, which was rounded to eighths. Its mean error was 0.07 eV in a value and 0.12 eV in a change between two junctions, but nine of the ten come from one laboratory and are uncertain by 0.15 to 0.2 eV, and four are on (100), which isn't offered here since its calculated value depends by up to 0.2 eV on where the alloy's cell is cut. The barrier for holes, on which the type of alignment rests, failed its check, and the face's effect, alloys with In or more Al, other substrates and the gaps are unchecked.", "properties": {"barrier for electrons": {"bar": "met", "least_change_taken_as_resolved": "0.2 eV"}}, "failed": {"barrier for holes": "an error in a change of 0.133 eV, against a bar of 0.06 and 0.125 for predicting no change"}}, "warnings": "An alloy is one small ordered cell, the interfaces are undoped, and the atoms don't vibrate. Whether a layer could be grown, or would relax its strain, separate or take another structure, is untested.", "definitions": "The barrier for electrons is the second layer's conduction edge less the first's, and that for holes is the first's valence edge less the second's. Of the four methods, the last is the result, and the only one that the check against measurements speaks of. The substrate only sets the lattice in the plane. Strain is positive under tension, against a lattice that in an alloy is interpolated linearly between calculated ones.", "barriers_from_the_first_layer_into_the_second_eV": {"r²SCAN": {"electrons": -0.764, "holes": 0.046}, "HSE06": {"electrons": -0.75, "holes": 0.026}, "dielectric-dependent hybrid": {"electrons": -0.833, "holes": -0.11}, "that hybrid with spin–orbit coupling": {"electrons": -0.833, "holes": -0.109}}, "calculated_alignment": "straddling (type I)", "layers": [{"material": "β-Al₁.₅In₀.₂₅Ga₀.₂₅O₃", "is_an_ordered_model_of_an_alloy": true, "strains_along_the_cell_vectors_in_the_plane_percent": [1.75, 2.43], "principal_strains_in_the_plane_percent": [1.59, 2.82], "strain_along_the_growth_percent": -1.02, "mean_bonds_A": {"In–O": 2.151, "Al–O": 1.966, "Al–O in tetrahedra": 1.793, "Ga–O in tetrahedra": 1.837}, "electronic_permittivity_r2scan": 3.23, "share_of_exact_exchange": 0.31, "orbitals_of_the_edges_r2scan": {"valence": {"O 2p": 0.979, "Al 3p": 0.013}, "conduction": {"O 2s": 0.267, "O 2p": 0.12, "In 5s": 0.235, "Al 3s": 0.19, "Al 3p": 0.021, "Ga 4s": 0.152, "Ga 4p": 0.012}}, "gap_eV": {"r²SCAN": 3.646, "HSE06": 4.725, "dielectric-dependent hybrid": 6.077, "that hybrid with spin–orbit coupling": 6.078}, "structure_before_relaxing_A": {"symbols": ["O", "O", "O", "O", "O", "O", "O", "O", "O", "O", "O", "O", "In", "Al", "Al", "Al", "Al", "Al", "Ga", "Al"], "cell": [[5.819, 0.0, 0.0], [-2.779204, 12.079406, 0.0], [0.0, 0.0, 2.950176]], "positions": [[0.181521, 1.993102, 0.0], [2.795295, 2.089737, 0.0], [0.116998, 5.991385, 0.0], [2.922798, 6.088021, 0.0], [0.244502, 9.989669, 0.0], [2.858275, 10.086304, 0.0], [4.3124, 0.048318, 1.475088], [1.634103, 3.949966, 1.475088], [4.247877, 4.046601, 1.475088], [-1.20808, 8.032805, 1.475088], [1.405693, 8.12944, 1.475088], [-1.272604, 12.031088, 1.475088], [3.046905, 4.106998, 0.0], [-0.007108, 7.972408, 0.0], [1.382493, 1.932705, 1.475088], [1.657303, 10.146701, 1.475088], [4.375977, 1.087147, 0.0], [-1.33618, 10.99226, 0.0], [0.053422, 4.952557, 1.475088], [2.986375, 7.12685, 1.475088]]}, "structure_after_relaxing_A": {"symbols": ["O", "O", "O", "O", "O", "O", "O", "O", "O", "O", "O", "O", "In", "Al", "Al", "Al", "Al", "Al", "Ga", "Al"], "cell": [[5.819, 0.0, 0.0], [-2.779204, 12.079406, 0.0], [0.0, 0.0, 2.958392]], "positions": [[0.143221, 1.718576, 0.0], [2.740357, 1.883222, 0.0], [0.214047, 6.156464, -0.0], [2.988256, 6.357074, -0.0], [0.214964, 9.999562, 0.0], [2.831398, 10.170381, 0.0], [4.273648, -0.006313, 1.479196], [1.461454, 3.80795, 1.479196], [4.41317, 4.058962, 1.479196], [-1.133788, 8.055891, 1.479196], [1.461978, 8.249506, 1.479196], [-1.304572, 11.904568, 1.479196], [2.978818, 4.148323, 0.0], [0.064621, 8.061236, -0.0], [1.327256, 1.718889, 1.479196], [1.62532, 10.195287, 1.479196], [4.331564, 0.968138, 0.0], [-1.366682, 10.93897, 0.0], [0.084161, 5.078305, 1.479196], [3.048775, 7.329071, 1.479196]]}}, {"material": "β-AlIn₀.₅Ga₀.₅O₃", "is_an_ordered_model_of_an_alloy": true, "strains_along_the_cell_vectors_in_the_plane_percent": [0.0, 0.0], "principal_strains_in_the_plane_percent": [0.0, 0.0], "strain_along_the_growth_percent": 0.36, "mean_bonds_A": {"In–O": 2.137, "Al–O": 1.979, "Al–O in tetrahedra": 1.792, "Ga–O in tetrahedra": 1.835}, "electronic_permittivity_r2scan": 3.44, "share_of_exact_exchange": 0.291, "orbitals_of_the_edges_r2scan": {"valence": {"O 2p": 0.969, "Al 3p": 0.018}, "conduction": {"O 2s": 0.265, "O 2p": 0.129, "In 5s": 0.235, "In 5p": 0.021, "Al 3s": 0.104, "Al 3p": 0.01, "Ga 4s": 0.233}}, "gap_eV": {"r²SCAN": 2.928, "HSE06": 4.001, "dielectric-dependent hybrid": 5.134, "that hybrid with spin–orbit coupling": 5.136}, "structure_before_relaxing_A": {"symbols": ["O", "O", "O", "O", "O", "O", "O", "O", "O", "O", "O", "O", "In", "In", "Al", "Al", "Al", "Al", "Ga", "Ga"], "cell": [[5.819, 0.0, 0.0], [-2.779204, 12.079406, 0.0], [0.0, 0.0, 3.068]], "positions": [[0.181521, 1.993102, 0.0], [2.795295, 2.089737, 0.0], [0.116998, 5.991385, 0.0], [2.922798, 6.088021, 0.0], [0.244502, 9.989669, 0.0], [2.858275, 10.086304, 0.0], [4.3124, 0.048318, 1.534], [1.634103, 3.949966, 1.534], [4.247877, 4.046601, 1.534], [-1.20808, 8.032805, 1.534], [1.405693, 8.12944, 1.534], [-1.272604, 12.031088, 1.534], [3.046905, 4.106998, 0.0], [-0.007108, 7.972408, 0.0], [1.382493, 1.932705, 1.534], [1.657303, 10.146701, 1.534], [4.375977, 1.087147, 0.0], [-1.33618, 10.99226, 0.0], [0.053422, 4.952557, 1.534], [2.986375, 7.12685, 1.534]]}, "structure_after_relaxing_A": {"symbols": ["O", "O", "O", "O", "O", "O", "O", "O", "O", "O", "O", "O", "In", "In", "Al", "Al", "Al", "Al", "Ga", "Ga"], "cell": [[5.819, 0.0, 0.0], [-2.779204, 12.079406, 0.0], [0.0, 0.0, 3.079194]], "positions": [[0.170277, 1.745842, 0.0], [2.750818, 1.848181, 0.0], [0.144945, 5.890488, 0.0], [2.894851, 6.188918, -0.0], [0.288978, 10.231225, -0.0], [2.86952, 10.333564, -0.0], [4.333233, 0.110347, 1.539597], [1.476904, 3.695236, 1.539597], [4.344047, 3.929458, 1.539597], [-1.304251, 8.149948, 1.539597], [1.562893, 8.38417, 1.539597], [-1.293437, 11.969059, 1.539597], [2.964664, 4.017843, -0.0], [0.075132, 8.061563, 0.0], [1.314176, 1.727732, 1.539597], [1.72562, 10.351674, 1.539597], [4.361218, 1.000508, -0.0], [-1.321421, 11.078898, 0.0], [0.050534, 4.875117, 1.539597], [2.989263, 7.204289, 1.539597]]}}], "superlattice": {"thicknesses_A": {"β-Al₁.₅In₀.₂₅Ga₀.₂₅O₃": 10.4, "β-AlIn₀.₅Ga₀.₅O₃": 10.8}, "atoms_held": [2, 5, 9, 12, 16, 19, 22, 25, 29, 32, 36, 39, 44, 47, 50, 53, 58, 61, 64, 67, 71, 74, 78, 81, 85, 88, 93, 96, 100, 103, 107, 110, 113, 116, 121, 124, 127, 130, 135, 138], "structure_before_relaxing_A": {"symbols": ["O", "O", "O", "O", "O", "O", "O", "O", "O", "O", "O", "O", "O", "O", "O", "O", "O", "O", "O", "O", "O", "O", "O", "O", "O", "O", "O", "O", "O", "O", "O", "O", "O", "O", "O", "O", "O", "O", "O", "O", "O", "O", "In", "In", "In", "In", "Al", "Al", "Al", "Al", "Al", "Al", "Al", "Al", "Al", "Al", "Al", "Al", "Al", "Al", "Al", "Al", "Al", "Ga", "Ga", "Ga", "Al", "Al", "Al", "Al", "O", "O", "O", "O", "O", "O", "O", "O", "O", "O", "O", "O", "O", "O", "O", "O", "O", "O", "O", "O", "O", "O", "O", "O", "O", "O", "O", "O", "O", "O", "O", "O", "O", "O", "O", "O", "O", "O", "O", "O", "O", "O", "In", "In", "In", "In", "In", "In", "In", "Al", "Al", "Al", "Al", "Al", "Al", "Al", "Al", "Al", "Al", "Al", "Al", "Al", "Al", "Ga", "Ga", "Ga", "Ga", "Ga", "Ga", "Ga"], "cell": [[5.819, 0.0, 0.0], [-2.779204, 12.079406, 0.0], [0.0, 0.0, 21.131551]], "positions": [[0.143221, 1.718576, 0.0], [0.143221, 1.718576, 2.958392], [0.143221, 1.718576, 5.916784], [0.143221, 1.718576, 8.875176], [2.740357, 1.883222, 2.958392], [2.740357, 1.883222, 5.916784], [2.740357, 1.883222, 8.875176], [0.214047, 6.156464, 0.0], [0.214047, 6.156464, 2.958392], [0.214047, 6.156464, 5.916784], [0.214047, 6.156464, 8.875176], [2.988256, 6.357074, 2.958392], [2.988256, 6.357074, 5.916784], [2.988256, 6.357074, 8.875176], [0.214964, 9.999562, 0.0], [0.214964, 9.999562, 2.958392], [0.214964, 9.999562, 5.916784], [0.214964, 9.999562, 8.875176], [2.831398, 10.170381, 2.958392], [2.831398, 10.170381, 5.916784], [2.831398, 10.170381, 8.875176], [1.494444, 12.073093, 1.479196], [1.494444, 12.073093, 4.437588], [1.494444, 12.073093, 7.39598], [1.461454, 3.80795, 1.479196], [1.461454, 3.80795, 4.437588], [1.461454, 3.80795, 7.39598], [1.461454, 3.80795, 10.354372], [4.41317, 4.058962, 1.479196], [4.41317, 4.058962, 4.437588], [4.41317, 4.058962, 7.39598], [-1.133788, 8.055891, 1.479196], [-1.133788, 8.055891, 4.437588], [-1.133788, 8.055891, 7.39598], [-1.133788, 8.055891, 10.354372], [1.461978, 8.249506, 1.479196], [1.461978, 8.249506, 4.437588], [1.461978, 8.249506, 7.39598], [-1.304572, 11.904568, 1.479196], [-1.304572, 11.904568, 4.437588], [-1.304572, 11.904568, 7.39598], [-1.304572, 11.904568, 10.354372], [2.978818, 4.148323, 0.0], [2.978818, 4.148323, 2.958392], [2.978818, 4.148323, 5.916784], [2.978818, 4.148323, 8.875176], [0.064621, 8.061236, 2.958392], [0.064621, 8.061236, 5.916784], [0.064621, 8.061236, 8.875176], [1.327256, 1.718889, 1.479196], [1.327256, 1.718889, 4.437588], [1.327256, 1.718889, 7.39598], [1.62532, 10.195287, 1.479196], [1.62532, 10.195287, 4.437588], [1.62532, 10.195287, 7.39598], [1.62532, 10.195287, 10.354372], [4.331564, 0.968138, 0.0], [4.331564, 0.968138, 2.958392], [4.331564, 0.968138, 5.916784], [4.331564, 0.968138, 8.875176], [-1.366682, 10.93897, 2.958392], [-1.366682, 10.93897, 5.916784], [-1.366682, 10.93897, 8.875176], [0.084161, 5.078305, 1.479196], [0.084161, 5.078305, 4.437588], [0.084161, 5.078305, 7.39598], [3.048775, 7.329071, 1.479196], [3.048775, 7.329071, 4.437588], [3.048775, 7.329071, 7.39598], [3.048775, 7.329071, 10.354372], [0.170277, 1.745842, 11.893969], [0.170277, 1.745842, 14.973163], [0.170277, 1.745842, 18.052357], [2.750818, 1.848181, 11.893969], [2.750818, 1.848181, 14.973163], [2.750818, 1.848181, 18.052357], [2.750818, 1.848181, 0.0], [0.144945, 5.890488, 11.893969], [0.144945, 5.890488, 14.973163], [0.144945, 5.890488, 18.052357], [2.894851, 6.188918, 11.893969], [2.894851, 6.188918, 14.973163], [2.894851, 6.188918, 18.052357], [2.894851, 6.188918, 0.0], [0.288978, 10.231225, 11.893969], [0.288978, 10.231225, 14.973163], [0.288978, 10.231225, 18.052357], [2.86952, 10.333564, 11.893969], [2.86952, 10.333564, 14.973163], [2.86952, 10.333564, 18.052357], [2.86952, 10.333564, 0.0], [4.333233, 0.110347, 10.354372], [4.333233, 0.110347, 13.433566], [4.333233, 0.110347, 16.51276], [4.333233, 0.110347, 19.591954], [1.476904, 3.695236, 13.433566], [1.476904, 3.695236, 16.51276], [1.476904, 3.695236, 19.591954], [4.344047, 3.929458, 10.354372], [4.344047, 3.929458, 13.433566], [4.344047, 3.929458, 16.51276], [4.344047, 3.929458, 19.591954], [-1.304251, 8.149948, 13.433566], [-1.304251, 8.149948, 16.51276], [-1.304251, 8.149948, 19.591954], [1.562893, 8.38417, 10.354372], [1.562893, 8.38417, 13.433566], [1.562893, 8.38417, 16.51276], [1.562893, 8.38417, 19.591954], [-1.293437, 11.969059, 13.433566], [-1.293437, 11.969059, 16.51276], [-1.293437, 11.969059, 19.591954], [2.964664, 4.017843, 11.893969], [2.964664, 4.017843, 14.973163], [2.964664, 4.017843, 18.052357], [0.075132, 8.061563, 11.893969], [0.075132, 8.061563, 14.973163], [0.075132, 8.061563, 18.052357], [0.075132, 8.061563, 0.0], [1.314176, 1.727732, 10.354372], [1.314176, 1.727732, 13.433566], [1.314176, 1.727732, 16.51276], [1.314176, 1.727732, 19.591954], [1.72562, 10.351674, 13.433566], [1.72562, 10.351674, 16.51276], [1.72562, 10.351674, 19.591954], [4.361218, 1.000508, 11.893969], [4.361218, 1.000508, 14.973163], [4.361218, 1.000508, 18.052357], [-1.321421, 11.078898, 11.893969], [-1.321421, 11.078898, 14.973163], [-1.321421, 11.078898, 18.052357], [-1.321421, 11.078898, 0.0], [0.050534, 4.875117, 10.354372], [0.050534, 4.875117, 13.433566], [0.050534, 4.875117, 16.51276], [0.050534, 4.875117, 19.591954], [2.989263, 7.204289, 13.433566], [2.989263, 7.204289, 16.51276], [2.989263, 7.204289, 19.591954]]}, "structure_after_relaxing_A": {"symbols": ["O", "O", "O", "O", "O", "O", "O", "O", "O", "O", "O", "O", "O", "O", "O", "O", "O", "O", "O", "O", "O", "O", "O", "O", "O", "O", "O", "O", "O", "O", "O", "O", "O", "O", "O", "O", "O", "O", "O", "O", "O", "O", "In", "In", "In", "In", "Al", "Al", "Al", "Al", "Al", "Al", "Al", "Al", "Al", "Al", "Al", "Al", "Al", "Al", "Al", "Al", "Al", "Ga", "Ga", "Ga", "Al", "Al", "Al", "Al", "O", "O", "O", "O", "O", "O", "O", "O", "O", "O", "O", "O", "O", "O", "O", "O", "O", "O", "O", "O", "O", "O", "O", "O", "O", "O", "O", "O", "O", "O", "O", "O", "O", "O", "O", "O", "O", "O", "O", "O", "O", "O", "In", "In", "In", "In", "In", "In", "In", "Al", "Al", "Al", "Al", "Al", "Al", "Al", "Al", "Al", "Al", "Al", "Al", "Al", "Al", "Ga", "Ga", "Ga", "Ga", "Ga", "Ga", "Ga"], "cell": [[5.819, 0.0, 0.0], [-2.779204, 12.079406, 0.0], [0.0, 0.0, 21.131551]], "positions": [[0.163239, 1.734461, -0.046404], [0.148873, 1.733689, 2.958834], [0.143221, 1.718576, 5.916784], [0.1563, 1.733935, 8.8907], [2.745008, 1.877133, 2.972608], [2.740357, 1.883222, 5.916784], [2.750136, 1.881313, 8.87738], [0.19878, 5.909373, -0.095484], [0.201075, 6.126135, 2.918809], [0.214047, 6.156464, 5.916784], [0.203582, 6.130219, 8.931473], [2.953367, 6.294199, 3.007655], [2.988256, 6.357074, 5.916784], [2.955035, 6.300248, 8.841279], [0.281283, 10.192034, -0.021108], [0.218992, 10.020771, 2.968311], [0.214964, 9.999562, 5.916784], [0.214078, 10.025693, 8.86711], [2.832059, 10.221879, 2.958319], [2.831398, 10.170381, 5.916784], [2.831695, 10.239007, 8.891884], [1.524331, 12.128624, 1.461848], [1.494444, 12.073093, 4.437588], [1.498524, 12.091092, 7.406303], [1.466745, 3.746072, 1.466693], [1.461454, 3.80795, 4.437588], [1.462702, 3.809577, 7.402023], [1.469711, 3.750277, 10.386345], [4.384115, 3.986851, 1.455289], [4.41317, 4.058962, 4.437588], [4.416727, 4.066819, 7.401714], [-1.234986, 8.073044, 1.677931], [-1.133788, 8.055891, 4.437588], [-1.133827, 8.039092, 7.369949], [-1.22851, 8.073393, 10.172034], [1.52722, 8.290567, 1.59671], [1.461978, 8.249506, 4.437588], [1.461873, 8.249639, 7.399443], [-1.298881, 11.938204, 1.472871], [-1.304572, 11.904568, 4.437588], [-1.301678, 11.912779, 7.395951], [-1.295356, 11.942026, 10.383017], [2.957849, 4.081221, -0.038328], [2.978509, 4.106286, 2.958119], [2.978818, 4.148323, 5.916784], [2.98221, 4.108348, 8.886801], [0.069806, 8.081832, 3.019429], [0.064621, 8.061236, 5.916784], [0.06598, 8.08675, 8.815682], [1.324713, 1.725465, 1.462768], [1.327256, 1.718889, 4.437588], [1.3292, 1.719609, 7.398334], [1.673288, 10.271996, 1.458894], [1.62532, 10.195287, 4.437588], [1.628646, 10.222067, 7.413391], [1.680331, 10.274272, 10.40401], [4.350013, 0.996097, -0.042409], [4.341764, 0.979314, 2.962196], [4.331564, 0.968138, 5.916784], [4.346677, 0.985739, 8.892114], [-1.356809, 10.959017, 2.947867], [-1.366682, 10.93897, 5.916784], [-1.355179, 10.974936, 8.896998], [0.068698, 4.974438, 1.480278], [0.084161, 5.078305, 4.437588], [0.089401, 5.085377, 7.412403], [3.019071, 7.279201, 1.554032], [3.048775, 7.329071, 4.437588], [3.047025, 7.31388, 7.391022], [3.020567, 7.283352, 10.302226], [0.164579, 1.735984, 11.909245], [0.170277, 1.745842, 14.973163], [0.166799, 1.748656, 18.043163], [2.749556, 1.870124, 11.89217], [2.750818, 1.848181, 14.973163], [2.747815, 1.846848, 18.045182], [2.747167, 1.86557, -0.031001], [0.204331, 5.907866, 11.955968], [0.144945, 5.890488, 14.973163], [0.149151, 5.895038, 18.030476], [2.960516, 6.301118, 11.796012], [2.894851, 6.188918, 14.973163], [2.903374, 6.20054, 18.06925], [2.959383, 6.29003, 0.073268], [0.280402, 10.194218, 11.886376], [0.288978, 10.231225, 14.973163], [0.294375, 10.225317, 18.037957], [2.869602, 10.270962, 11.909994], [2.86952, 10.333564, 14.973163], [2.873804, 10.318101, 18.035535], [2.867702, 10.262552, -0.042068], [4.305023, 0.053457, 10.396359], [4.327205, 0.093623, 13.437952], [4.333233, 0.110347, 16.51276], [4.327465, 0.086516, 19.567963], [1.481117, 3.696242, 13.43783], [1.476904, 3.695236, 16.51276], [1.479521, 3.696402, 19.565309], [4.380611, 3.999403, 10.399232], [4.332879, 3.941674, 13.430306], [4.344047, 3.929458, 16.51276], [4.337889, 3.929292, 19.568154], [-1.295579, 8.151862, 13.413587], [-1.304251, 8.149948, 16.51276], [-1.306353, 8.177787, 19.602798], [1.530226, 8.30184, 10.261992], [1.545961, 8.374143, 13.423604], [1.562893, 8.38417, 16.51276], [1.543092, 8.374747, 19.588907], [-1.291694, 11.96412, 13.432986], [-1.293437, 11.969059, 16.51276], [-1.293124, 11.957104, 19.567653], [2.956629, 4.0877, 11.899262], [2.964664, 4.017843, 14.973163], [2.959225, 4.027234, 18.036983], [0.051241, 8.035687, 11.830326], [0.075132, 8.061563, 14.973163], [0.06905, 8.05361, 18.05877], [0.051315, 8.034143, 0.037271], [1.328182, 1.731075, 10.393299], [1.319791, 1.729608, 13.433503], [1.314176, 1.727732, 16.51276], [1.324724, 1.724039, 19.568933], [1.718821, 10.325552, 13.45088], [1.72562, 10.351674, 16.51276], [1.717066, 10.322522, 19.55698], [4.350338, 0.996111, 11.908769], [4.361218, 1.000508, 14.973163], [4.35921, 1.001501, 18.044424], [-1.332522, 11.049751, 11.914049], [-1.321421, 11.078898, 14.973163], [-1.319386, 11.062598, 18.035839], [-1.334784, 11.040017, -0.050921], [0.070411, 4.980552, 10.375703], [0.049187, 4.866722, 13.452853], [0.050534, 4.875117, 16.51276], [0.047857, 4.860789, 19.547844], [2.986945, 7.213596, 13.411254], [2.989263, 7.204289, 16.51276], [2.986926, 7.225894, 19.611476]]}}, "run_times": ["r²SCAN relaxation of a strained layer in the DFT code, 2 runs (20 atoms): 27 to 30 s each on 16 vCPUs (AMD EPYC).", "r²SCAN bands and permittivity of a strained layer in the DFT code, 2 runs (20 atoms): 97 to 100 s each on 16 vCPUs (AMD EPYC, Intel Xeon).", "r²SCAN, HSE06, dielectric-dependent hybrid and spin–orbit levels of a strained layer in the DFT code, 2 runs (20 atoms): 65 to 73 s each on 16 vCPUs (AMD EPYC).", "r²SCAN relaxation of the superlattice (140 atoms): 144 s on 16 vCPUs (AMD EPYC)."]}